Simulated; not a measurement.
{"formula": "Sc4Ni2PdZn", "space_group": "R-3m", "property": "optical response and colour of a metal", "method": {"name": "r²SCAN", "program": "dft", "known_error": "In our tests on 21 metals, its reflectance near 633 nm missed the measured one by 4 percentage points in the median, but by 19 to 28 in copper, TiN and AuAl₂, and in an earlier test by 38 in VN."}, "notes": ["The spectrum is that of independent particles, without local fields or spin–orbit coupling. The free electrons' damping isn't calculated, but taken as 0.1 eV. The transitions between bands are smeared by 0.1 eV, and their lifetimes, which would smooth peaks and dips, are left out.", "A reflectance is a flat surface's at normal incidence, and the colour is that of its mirror reflection in daylight. They and ε are means over polarisations. The film is free-standing and has that mean ε, and the sunlight is AM1.5G. The sphere is far smaller than the wavelength, and a value for a range is a mean over photon energy. The dip is the lowest clear local minimum from 390 to 750 nm, and its place is only rough.", "The lowest plasmon is taken as the first energy at which ε₁ rises through zero with an ε₂ under 2, or under 5 if that zero is sharp. The strongest peak of energy loss can lie far higher. Over 8 eV ε₁ often grazes zero, so the plasmon can be many eV wide, and another zero could have counted. Its energy hasn't been tested against measurement."], "structure": {"cell": {"a": 4.57, "c": 22.386}, "sites": [["Sc", "6c", 0, 0, 0.1245], ["Sc", "6c", 0, 0, 0.3745], ["Ni", "6c", 0, 0, 0.248], ["Pd", "3a", 0, 0, 0], ["Zn", "3b", 0, 0, 0.5]], "relaxed_in": "r²SCAN", "starting_structure": "a calculated one from the Alexandria database"}, "values": {"unscreened_plasma_energy_of_free_electrons_eV": 4.94, "least_unscreened_plasma_energy_over_polarisations_eV": 4.57, "polarisation_of_plasmon_and_onset": "across c", "lowest_plasmon_eV": 13.17, "interband_onset_eV": null, "reflectance_percent": {"450 nm": 38, "550 nm": 38, "633 nm": 38, "650 nm": 39}, "permittivity_at_633_nm": {"ε1": 0.56, "ε2": 8.5}, "dip_in_reflectance": {"wavelength_nm": 420, "reflectance_percent": 35}, "interband_ε2": {"0.5 eV": 48, "0.75 eV": 21, "1 eV": 11, "1.25 eV": 7.7, "1.5 eV": 6.8, "2 eV": 8.4, "3 eV": 9.4, "5 eV": 8.9}, "colour_CIELAB": {"L*": 69, "a*": -3, "b*": 1, "C*": 3}, "sunlight_absorbed_by_an_opaque_piece_percent": 42, "daylight_through_a_10_nm_film_percent": 41, "width_of_hyperbolic_range_eV": 0.0, "absorption_of_a_small_sphere_in_water_um2_per_um3": {"400 to 700 nm": 21, "700 to 1350 nm": 11}, "mean_interband_ε2_from_800_to_2500_nm": 16}, "ground_state": {"method": "r²SCAN", "program": "dft", "energy_above_hull_meV_per_atom": 26, "magnetic_order": "none"}, "notes_on_the_results": {"notes": ["The free electrons' plasma energy is 4.94 eV (5.1 across c and 4.6 along c). The plasmon is given for light polarised across c, where the crystal conducts best. That polarisation's ε₁ first rises through zero at 1.90 eV, but with an ε₂ of 8.0 that is too damped to count as a plasmon. The lowest zero that is sharp, or has little loss, is the plasmon at 13.17 eV.", "Up to 8 eV, the mean ε₂ of the transitions between bands has a local peak of 12 at 3.9 eV. For light polarised across c, the ε₂ of the transitions between bands is already over 1 at 0.3 eV, the lowest energy that is looked at, so no onset is given. A clear window, in which it stays under 1 just above the plasmon, is looked for only where the plasmon lies under 5 eV.", "At 633 nm, depending on the polarisation, it reflects 37% across c and 40% along c, a contrast of 2 points by the unrounded values.", "Between 0.5 and 5 eV, a small sphere of it in water absorbs with its most prominent peak at 1.73 eV, where its cross-section for each volume is 24 μm² per μm³ and ε is −2.4 + 7.5i for the polarisation that absorbs most. By 5 eV that cross-section has risen further, to 58. The sphere's plasmon needs ε₁ near −3.5 and a small ε₂."]}, "run_times": {"this_property": ["r²SCAN single point with independent-particle optics (8 atoms, 500 k-points, 132 bands, k·p interpolation between the k-points): 80 s on 4 vCPUs (AMD EPYC)."]}}